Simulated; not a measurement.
{"formula": "RbPaVO5", "space_group": "C2/c", "property": "refractive index and optical absorption", "method": {"name": "r²SCAN by independent particles, moved to HSE06's gap, without excitons, local fields, phonons or spin–orbit coupling", "program": "dft", "known_error": "We have no test on magnets, and in our tests on 54 other crystals with direct gaps over 1.2 eV, it missed the refractive index measured below the gap by 3% on average."}, "notes": ["HSE06 can hold up moments and open a false gap in a compound that is really a metal, as many with one d electron or a mixed valence are.", "The onsets share the error of HSE06's gap. In our tests on seven magnetic oxides of Ti or V, HSE06's gap was 0.9 to 2.2 eV wider than the measured one.", "Coordinates of k are in the reciprocal axes of the conventional cell.", "The remaining notes are on the crystal's structure and ground state.", "Few compounds of Pa have been made, so a missing competing phase is likelier than usual.", "r²SCAN can choose the wrong magnetic order, or give one to a crystal that really has none."], "caution": "Some of these results are doubtful; see the notes after them.", "values": {"refractive_index_at_long_wavelengths": 2.03, "electronic_permittivity": 4.1, "refractive_index_at_589_nm": 2.26, "refractive_index_at_589_nm_by_polarisation": {"at 9° from c": 2.05, "nearly perpendicular to the bc plane": 2.32, "along b": 2.4}, "birefringence_at_long_wavelengths": 0.147, "birefringence_at_589_nm": 0.342, "abbe_number": null, "onset_of_direct_absorption_at_1_per_μm_eV": 2.35, "onset_above_band_gap_eV": 0.12, "onset_of_direct_absorption_at_10_per_μm_eV": 2.42, "direct_absorption_at_589_nm_per_μm": 0, "efficiency_of_an_ideal_solar_cell_0.5_μm_thick_by_direct_absorption_percent": 14.4}, "structure": {"cell": {"a": 7.528, "b": 10.04, "c": 8.051, "beta": 115.61}, "sites": [["Rb", "4e", 0, 0.3344, 0.25], ["Pa", "4a", 0, 0, 0], ["V", "4e", 0, 0.689, 0.25], ["O", "4e", 0, 0.0647, 0.25], ["O", "8f", 0.0789, 0.2025, 0.617], ["O", "8f", 0.1918, 0.422, 0.8888]], "relaxed_in": "r²SCAN", "starting_structure": "a calculated one from the Alexandria database"}, "ground_state": {"method": "r²SCAN", "program": "dft", "energy_above_hull_meV_per_atom": 76, "magnetic_order": "ferromagnetic"}, "notes_on_the_results": {"notes": ["Every transition is moved up by 2.01 eV, which makes the least direct gap 2.35 eV, as in HSE06. The band gap in HSE06 is 2.23 eV, and without phonons nothing is absorbed between the two.", "The transition across r²SCAN's least direct gap, at a point near k = (0.15, 1, −0.11), is weak: its Kane energy 2|p|²/m is 0.02 eV, as a mean over polarisations. No transition at that point up to 3.0 eV higher has a mean Kane energy of 1 eV. But absorption is strong just above that gap, so the transition across the least direct gap doesn't describe the edge.", "Some polarisation reaches 1 per μm at 2.35 eV, and at 2.45 eV all of them do, a spread of 0.10 eV. The first polarisation lies along b and the last nearly perpendicular to the ab plane, 90° apart.", "Up to 9 eV, the mean ε₂, smoothed by 0.1 eV, has peaks of 3.1 at 2.6 eV, 2.1 at 3.5 eV and 4.2 at 6.7 eV.", "The mean index rises by 0.0734 from 656 to 486 nm, for an Abbe number of 17.2, which doesn't count, since the crystal absorbs at or near those wavelengths.", "Sunlight (AM1.5G) offers 10.2 mA/cm² above the band gap of 2.23 eV, of which a film 500 nm thick on a mirror, with no reflection at its front, absorbs 8.1 by direct transitions. With only the radiative loss of a perfect absorber with that gap, a film's efficiency would be 14.4%. That is as uncertain as the absorption near the edge.", "The shift exceeds the gap that it corrects, so the strength of the absorption near the edge is uncertain. Where that absorption is strong, the index is uncertain too, even at long wavelengths. In a magnet one shift for all transitions is crude, and those within an ion's own shell, which colour many such crystals, are missing. If p, d or f levels of Pa form a band edge, spin–orbit coupling mixes them, which can brighten a weak or forbidden transition, though not one that parity forbids, and can shrink the spread between polarisations. r²SCAN misplaces the f levels of Pa, so the transitions from or to them are unreliable.", "The remaining notes are on the crystal's structure and ground state.", "Without a U, the gap in r²SCAN of a compound with moments on an open d shell can be several times too narrow."]}, "run_times": {"this_property": ["HSE06 single point with band energies (16 atoms, 30 k-points, bands at 6 k-points, spin-polarised): 3.0 min on 16 vCPUs (AMD EPYC).", "r²SCAN single point with independent-particle optics, 2 runs (16 atoms, 144 k-points, spin-polarised): 30 s (1 k-point for the optics, 54 empty bands) and 7.3 min (90 empty bands, k·p interpolation between the k-points) on 16 vCPUs (AMD EPYC).", "Together these used 2.9 vCPU-hours."]}}